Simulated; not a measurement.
{"formula": "HfAu3", "space_group": "Pmmn", "property": "relaxed structure and ground state", "method": {"name": "OFR2", "program": "VASP 6.6.1", "in_general": "The crystal is relaxed with density functional theory in VASP, a plane-wave PAW code, using OFR2, a meta-GGA functional that takes the density's Laplacian in place of the orbitals' kinetic energy, with spin. DFT starts from a learned potential's guess (PET-MAD or PET-OMat) where that lies near the starting structure, and from the starting structure too where the guess goes far. A few collinear magnetic orders are tried wherever a moment survives, and the relaxation keeps the starting symmetry unless such an order lowers it. All this is at 0 K, for perfectly ordered crystals, without zero-point energy, spin–orbit coupling, a Hubbard U or long-range dispersion forces. VASP gives the energies, forces and stresses, and our own optimiser moves the atoms and the cell, with the stress corrected for the finite cutoff. In our tests 14 of 17 magnets with up to four atoms gave a result, for 4 to 38 core-hours each, and most larger ones hadn't after three hours on 16 CPUs. Its stress missed its energy's slope by enough to move the volumes of elemental H, Mn and Fe by 4 to 5%, and its forces on Zr were noisy by up to 0.08 eV/Å. Two elements that it doesn't take here converged in it to energies that seem too low by over 0.1 eV per atom, and a compound could do the same.", "caveats": ["In our tests this functional took one or more elements, which it isn't run on, to energies that seem too low by over 0.1 eV per atom. A compound could do the same."]}, "values": {"volume_Å3_per_atom": 17.62, "density_g_per_cm3": 18.12, "formation_energy_eV_per_atom": -0.506, "band_gap_eV": 0.0, "magnetic_order": "none"}, "structure": {"origin_choice": 2, "cell": {"a": 4.79, "b": 6.025, "c": 4.885}, "sites": [["Hf", "2a", 0.25, 0.25, 0.1619], ["Au", "2b", 0.25, 0.75, 0.1567], ["Au", "4e", 0.25, 0.5013, 0.6646]], "relaxed_in": "OFR2", "starting_structure": "a calculated one from the Materials Project", "before_relaxation": {"space_group": "Pmmn", "origin_choice": 2, "cell": {"a": 4.835, "b": 6.029, "c": 4.912}, "sites": [["Hf", "2a", 0.25, 0.25, 0.1597], ["Au", "2b", 0.25, 0.75, 0.1541], ["Au", "4e", 0.25, 0.5019, 0.6632]]}}, "notes_on_the_results": {"notes": ["Relaxed HfAu₃: space group Pmmn, 8 atoms in the primitive cell, 17.62 Å³ per atom, 18.12 g/cm³", "Neighbours: Hf has 12 Au at 2.86 to 3.01 Å [anticuboctahedron]. Au1 has 8 Au (2 at 2.83, 2 at 2.90 and 4 at 2.96 Å) and 4 Hf (2 at 2.86 and 2 at 3.01 Å) [anticuboctahedron]. Au2 has 8 Au at 2.83 to 3.03 Å and 4 Hf (1 at 2.86, 1 at 2.89 and 2 at 2.95 Å) [anticuboctahedron].", "Formation energy: −0.506 eV per atom, from hcp Hf (space group P6_3/mmc) and fcc Au (space group Fm-3m).", "Magnetism: no moments. No lower state came from starting with parallel spins.", "Band gap (OFR2): none, so it is a metal. The density of states at the Fermi level, averaged over about 0.1 eV, is 0.41 per eV per atom."]}, "run_times": {"this_calculation": ["VASP, OFR2 single point, 2 runs (8 atoms, light settings): 5.9 min (160 k-points) and 6.9 min (36 k-points, spin-polarised) on 4 vCPUs (AMD EPYC).", "VASP, OFR2 single point, 2 runs (8 atoms): 3.0 min (160 k-points, spin-polarised, light settings) and 3.5 min (336 k-points) on 16 vCPUs (AMD EPYC).", "The learned potential PET-OMat, finite-difference Hessian to precondition DFT's relaxation, 2 runs (8 atoms): 12 to 14 s each on 4 vCPUs (AMD EPYC).", "VASP, OFR2 relaxation, 2 runs (8 atoms): 7.9 min (336 k-points, 3 steps) and 8.8 min (150 k-points, 5 steps) on 16 vCPUs (AMD EPYC).", "VASP, OFR2 single point with band energies (8 atoms, 336 k-points, bands at 170 k-points): 6.8 min on 16 vCPUs (AMD EPYC).", "Together these used 8.9 vCPU-hours."]}}